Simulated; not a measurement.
{"formula": "CsLaMgTe3", "space_group": "Cmcm", "property": "effective masses", "method": {"name": "r²SCAN+rVV10 without spin–orbit coupling or phonons, as the bare bands' conductivity masses, averaged over each edge's carriers at 300 K", "program": "The DFT code and BoltzTraP2 26.3.1", "known_error": "In our tests against HSE06 with spin–orbit coupling, r²SCAN's mean masses were 8% off for the electrons of 12 semiconductors and 13% off for the holes of nine, which were mostly too light."}, "notes": ["A carrier's mass is the harmonic mean over directions.", "The distance to the next band is the least at one k-point, among the states within 0.1 eV of the edge.", "Spin–orbit coupling on its heavy atoms can change the masses markedly.", "Coordinates of k are in the reciprocal axes of the conventional cell.", "The remaining notes are on the crystal's structure and ground state.", "The gap in r²SCAN+rVV10 is typically 20 to 30% too narrow, by our tests.", "With spin–orbit coupling a gap in r²SCAN+rVV10 is usually too narrow, so it needn't be nearer the real one than the gap without."], "values": {"electron_mass_mₑ": 0.67, "electron_masses_by_direction_mₑ": {"along a": 0.37, "along b": 1.1, "along c": 1.2}, "electron_density_of_states_mass_mₑ": 0.76, "effective_density_of_conduction_states_at_300_K_per_cm3": 1.7e+19, "conduction_bottom_at": "zone-boundary point k = (0, 1, 0)", "distance_to_the_next_conduction_band_eV": 0.19, "hole_mass_mₑ": 0.99, "hole_masses_by_direction_mₑ": {"along a": 0.39, "along b": 2.4, "along c": 14}, "hole_density_of_states_mass_mₑ": 1.9, "effective_density_of_valence_states_at_300_K_per_cm3": 6.6e+19, "valence_top_at": "Γ", "distance_to_the_next_valence_band_eV": 0.0}, "structure": {"cell": {"a": 4.676, "b": 16.559, "c": 12.324}, "sites": [["Cs", "4c", 0, 0.2568, 0.25], ["La", "4a", 0, 0, 0], ["Mg", "4c", 0, 0.5396, 0.25], ["Te", "4c", 0, 0.9402, 0.25], ["Te", "8f", 0, 0.3723, 0.5592]], "relaxed_in": "r²SCAN+rVV10", "starting_structure": "a calculated one from the Alexandria database"}, "ground_state": {"method": "r²SCAN+rVV10", "program": "dft", "energy_above_hull_meV_per_atom": 8, "magnetic_order": "none"}, "run_times": {"this_property": ["r²SCAN+rVV10 single point with band energies, 6 runs (12 atoms, 24 k-points): from 12 s (bands at 28 k-points) to 82 s (bands at 320 k-points) on 16 vCPUs (Intel Xeon), summing to 3.9 min.", "BoltzTraP2, band interpolation and Boltzmann transport (12 atoms, 8 bands, 445 irreducible k-points): 9 s on 4 vCPUs (Intel Xeon).", "Together these used 63 vCPU-minutes."]}}